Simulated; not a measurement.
{"formula": "Ba3BP3O12", "space_group": "Ibca", "property": "phonon spectrum", "method": {"name": "harmonic phonons by finite displacements in r²SCAN", "program": "The DFT code for the forces and phonopy 4.13 for the interpolation, with our own scripts for the force constants and sums", "known_error": "In our tests of r²SCAN on insulators without moments, the highest optical frequency at Γ, without any longitudinal shift, was typically 1.3% from the measured one (91 crystals) and the entropy at 298 K 1.2% (62), with nine in ten within about 6 and 4%, but one soft polar mode was 30% too low."}, "notes": ["The force constants are from frozen waves at 5 distinct wavevectors, on a superlattice that is at least 14 Å across.", "The LO–TO splitting is from Born charges and ε∞ found by perturbation theory with r²SCAN.", "The optical frequencies at Γ are without the shift of the longitudinal modes.", "The sums over the modes are given whether or not the crystal survives to each temperature, and leave out anharmonicity and thermal expansion.", "An instability between the calculated wavevectors could be missed, as could a weak one to a uniform strain.", "The Debye temperature is that of a Debye spectrum with the same mean frequency, and can lie far from the usual one, which rests on the sound waves.", "The dispersion's lines are in the reciprocal axes of the conventional cell, and run from Γ up to the wave that doubles the primitive cell. A point with * is interpolated, which is least sure for the lowest branches, and can make a real mode imaginary. At ζ = 0 the longitudinal modes have their shift for that direction. Only the lowest and the highest modes are listed, and … stands for the rest.", "Wavevectors q are in the reciprocal axes of the conventional cell.", "The remaining notes are on the crystal's structure and ground state.", "The gap in r²SCAN is typically 20 to 30% too narrow, by our tests."], "caution": "Some of these results are doubtful; see the notes after them.", "values": {"has_imaginary_modes": null, "highest_frequency_cm-1": 1191, "optical_frequencies_at_gamma_cm-1": [28, 33, 42, 44, 52, 53, 57, 58, 58, 62, 63, 63, 64, 66, 67, 67, 68, 69, 70, 71, 78, 79, 84, 88, 93, 93, 93, 97, 100, 100, 102, 103, 103, 106, 107, 107, 109, 110, 110, 113, 114, 118, 120, 122, 122, 123, 124, 124, 129, 132, 138, 139, 140, 140, 140, 140, 146, 149, 150, 151, 153, 154, 159, 160, 161, 163, 164, 173, 180, 181, 181, 182, 184, 184, 186, 187, 190, 191, 194, 195, 196, 197, 201, 201, 206, 238, 242, 248, 258, 259, 269, 282, 283, 298, 301, 306, 306, 308, 311, 313, 319, 350, 352, 365, 368, 380, 381, 386, 387, 398, 403, 417, 420, 430, 431, 435, 440, 441, 441, 449, 458, 464, 472, 487, 487, 491, 492, 502, 504, 507, 510, 520, 521, 524, 524, 530, 531, 536, 536, 536, 538, 544, 546, 554, 558, 560, 565, 569, 569, 571, 575, 580, 585, 611, 611, 619, 626, 627, 629, 637, 638, 669, 669, 676, 681, 849, 850, 875, 875, 879, 880, 880, 881, 887, 888, 914, 914, 936, 939, 949, 950, 950, 956, 964, 964, 983, 988, 1017, 1025, 1027, 1030, 1058, 1065, 1065, 1068, 1068, 1070, 1077, 1078, 1079, 1091, 1093, 1098, 1098, 1099, 1103, 1109, 1112, 1114, 1115, 1118, 1121, 1123, 1123, 1124, 1126, 1126, 1127, 1132, 1135, 1138, 1140, 1144, 1155, 1169], "highest_longitudinal_frequency_at_gamma_cm-1": 1191, "frequencies_at_zone_boundary_cm-1": {"q = (0, 0, 1)": [9, 27, 27, 32, 42, 43, 47, 53, 53, 55, 55, 57, 58, 62, 63, 63, 66, 66, 70, 73, 76, 77, 78, 78, 78, 79, 91, 93, 94, 97, 98, 98, 99, 101, 105, 106, 106, 107, 109, 111, 111, 113, 113, 115, 117, 117, 120, 123, 126, 128, 129, 134, 135, 137, 138, 138, 139, 142, 143, 147, 149, 149, 149, 154, 157, 161, 161, 164, 166, 171, 171, 173, 174, 176, 178, 178, 180, 183, 186, 189, 194, 195, 197, 198, 200, 200, 210, 216, 240, 243, 251, 255, 258, 269, 282, 285, 293, 294, 300, 310, 313, 313, 314, 321, 349, 353, 365, 371, 379, 379, 383, 391, 401, 410, 416, 423, 427, 433, 435, 438, 440, 443, 449, 453, 465, 472, 486, 488, 489, 491, 502, 502, 507, 515, 519, 520, 523, 528, 533, 533, 536, 537, 539, 539, 546, 548, 554, 556, 562, 562, 569, 569, 574, 579, 581, 589, 609, 610, 619, 626, 627, 637, 639, 639, 668, 670, 676, 680, 849, 849, 875, 876, 879, 879, 879, 880, 888, 889, 914, 914, 936, 947, 948, 954, 961, 961, 962, 970, 983, 984, 1017, 1024, 1030, 1046, 1058, 1064, 1065, 1065, 1072, 1072, 1079, 1081, 1094, 1095, 1099, 1100, 1102, 1103, 1106, 1107, 1113, 1114, 1114, 1115, 1121, 1124, 1124, 1124, 1128, 1129, 1130, 1131, 1136, 1139, 1140, 1142, 1144, 1189], "q = (0, 1/2, 1/2)": [30, 30, 36, 36, 47, 47, 50, 50, 53, 53, 59, 59, 63, 63, 65, 65, 68, 68, 72, 72, 75, 75, 77, 77, 80, 80, 84, 84, 89, 89, 94, 94, 97, 97, 100, 100, 104, 104, 107, 107, 112, 112, 116, 116, 116, 116, 122, 122, 125, 125, 130, 130, 133, 133, 139, 139, 143, 143, 145, 145, 148, 148, 153, 153, 160, 160, 164, 164, 166, 166, 172, 172, 180, 180, 183, 183, 186, 186, 189, 189, 196, 196, 198, 198, 201, 201, 212, 212, 240, 240, 253, 253, 264, 264, 283, 283, 297, 297, 304, 304, 313, 313, 317, 317, 351, 351, 367, 367, 382, 382, 384, 384, 403, 403, 419, 419, 430, 430, 438, 438, 446, 446, 449, 449, 467, 467, 488, 488, 490, 490, 503, 503, 509, 509, 521, 521, 524, 524, 532, 532, 536, 536, 538, 538, 545, 545, 562, 562, 562, 562, 565, 565, 577, 577, 582, 582, 610, 610, 626, 626, 632, 632, 638, 638, 669, 669, 678, 678, 849, 849, 875, 875, 880, 880, 880, 880, 888, 888, 914, 914, 940, 940, 950, 950, 960, 960, 964, 964, 985, 985, 1020, 1020, 1032, 1032, 1063, 1063, 1066, 1066, 1073, 1073, 1078, 1078, 1085, 1085, 1098, 1098, 1101, 1101, 1104, 1104, 1114, 1114, 1121, 1121, 1124, 1124, 1125, 1125, 1128, 1128, 1133, 1133, 1141, 1141, 1142, 1142, 1176, 1176], "q = (1/2, 1/2, 0)": [40, 40, 49, 49, 60, 60, 61, 61, 63, 63, 68, 68, 70, 70, 72, 72, 77, 77, 82, 82, 82, 82, 84, 84, 89, 89, 91, 91, 91, 91, 94, 94, 96, 96, 98, 98, 100, 100, 101, 101, 113, 113, 118, 118, 119, 119, 121, 121, 129, 129, 134, 134, 136, 136, 140, 140, 142, 142, 145, 145, 153, 153, 156, 156, 163, 163, 163, 163, 167, 167, 170, 170, 175, 175, 177, 177, 182, 182, 184, 184, 198, 198, 201, 201, 208, 208, 213, 213, 248, 248, 250, 250, 265, 265, 266, 266, 295, 295, 297, 297, 308, 308, 310, 310, 368, 368, 371, 371, 381, 381, 382, 382, 409, 409, 411, 411, 426, 426, 427, 427, 443, 443, 445, 445, 472, 472, 473, 473, 492, 492, 493, 493, 523, 523, 527, 527, 528, 528, 531, 531, 536, 536, 538, 538, 550, 550, 554, 554, 559, 559, 561, 561, 587, 587, 589, 589, 600, 600, 604, 604, 645, 645, 646, 646, 672, 672, 673, 673, 854, 854, 855, 855, 884, 884, 884, 884, 918, 918, 919, 919, 938, 938, 939, 939, 956, 956, 957, 957, 1013, 1013, 1014, 1014, 1039, 1039, 1041, 1041, 1065, 1065, 1070, 1070, 1077, 1077, 1079, 1079, 1097, 1097, 1098, 1098, 1102, 1102, 1102, 1102, 1112, 1112, 1113, 1113, 1126, 1126, 1127, 1127, 1146, 1146, 1149, 1149, 1169, 1169, 1171, 1171], "q = (1/2, 0, 1/2)": [44, 44, 46, 46, 53, 53, 60, 60, 64, 64, 68, 68, 68, 68, 73, 73, 78, 78, 80, 80, 80, 80, 82, 82, 88, 88, 89, 89, 93, 93, 94, 94, 96, 96, 99, 99, 106, 106, 108, 108, 111, 111, 112, 112, 118, 118, 120, 120, 133, 133, 134, 134, 138, 138, 139, 139, 146, 146, 149, 149, 151, 151, 156, 156, 161, 161, 164, 164, 166, 166, 170, 170, 174, 174, 179, 179, 181, 181, 184, 184, 196, 196, 201, 201, 208, 208, 214, 214, 249, 249, 250, 250, 264, 264, 266, 266, 294, 294, 298, 298, 307, 307, 312, 312, 367, 367, 371, 371, 380, 380, 385, 385, 409, 409, 410, 410, 426, 426, 426, 426, 442, 442, 446, 446, 472, 472, 473, 473, 491, 491, 496, 496, 523, 523, 525, 525, 530, 530, 531, 531, 534, 534, 539, 539, 551, 551, 553, 553, 559, 559, 562, 562, 586, 586, 591, 591, 600, 600, 604, 604, 645, 645, 645, 645, 672, 672, 673, 673, 854, 854, 855, 855, 883, 883, 885, 885, 917, 917, 920, 920, 936, 936, 941, 941, 952, 952, 962, 962, 1012, 1012, 1015, 1015, 1039, 1039, 1040, 1040, 1068, 1068, 1070, 1070, 1072, 1072, 1082, 1082, 1096, 1096, 1099, 1099, 1102, 1102, 1103, 1103, 1104, 1104, 1121, 1121, 1127, 1127, 1127, 1127, 1140, 1140, 1155, 1155, 1166, 1166, 1173, 1173]}, "dispersion_cm-1": {"(ζ, 0, 0)": {"ζ = 0": [0, 0, 0, 28, 33, 42, 44, 53, 53, 57, 57, 58, 62, 63, 63, 64, 66, "…", 1138, 1140, 1144, 1169, 1191], "ζ = 1/2*": [40, 40, 49, 51, 53, 54, 58, 60, 65, 66, 66, 67, 67, 68, 72, "…", 1159, 1165, 1168, 1169, 1175], "ζ = 1": [9, 27, 27, 32, 41, 43, 47, 53, 53, 55, 55, 57, 58, 62, 63, 63, "…", 1139, 1140, 1142, 1144, 1189]}, "(0, ζ, 0)": {"ζ = 0": [0, 0, 0, 28, 33, 42, 44, 53, 53, 57, 58, 58, 62, 63, 63, 64, 66, "…", 1140, 1144, 1155, 1169, 1191], "ζ = 1/2*": [21, 27, 39, 41, 46, 48, 51, 52, 55, 56, 56, 56, 61, 64, 64, "…", 1141, 1142, 1152, 1158, 1189], "ζ = 1": [9, 27, 27, 32, 41, 43, 47, 53, 53, 55, 55, 57, 58, 62, 63, 63, "…", 1139, 1140, 1142, 1144, 1189]}, "(0, 0, ζ)": {"ζ = 0": [0, 0, 0, 28, 33, 42, 44, 53, 57, 57, 58, 62, 62, 63, 63, 66, 67, 67, "…", 1138, 1140, 1144, 1144, 1155, 1169], "ζ = 1/2*": [11, 18, 29, 30, 37, 41, 45, 48, 53, 57, 58, 58, 59, 60, 64, "…", 1139, 1143, 1144, 1144, 1181], "ζ = 1": [9, 27, 27, 32, 41, 43, 47, 53, 53, 55, 55, 57, 58, 62, 63, 63, "…", 1139, 1140, 1142, 1144, 1189]}}, "density_of_states": {"bin_width_cm-1": 100, "percent_of_modes": [15, 22, 7, 6, 9, 11, 5, 0, 4, 5, 8, 9]}, "mean_frequency_cm-1": 482, "mean_frequency_by_element_cm-1": {"Ba": 94, "B": 863, "P": 640, "O": 508}, "debye_temperature_of_the_mean_frequency_K": 925, "widest_gap_cm-1": 168, "branch_groups": [{"branches": 88, "range_cm-1": [0, 226], "kinetic_energy_percent": {"O": 48, "Ba": 41, "P": 11}}, {"branches": 8, "range_cm-1": [238, 285], "kinetic_energy_percent": {"O": 87, "P": 11}}, {"branches": 8, "range_cm-1": [293, 321], "kinetic_energy_percent": {"O": 86, "P": 13}}, {"branches": 4, "range_cm-1": [349, 372], "kinetic_energy_percent": {"O": 89}}, {"branches": 4, "range_cm-1": [379, 391], "kinetic_energy_percent": {"O": 95}}, {"branches": 52, "range_cm-1": [398, 646], "kinetic_energy_percent": {"O": 80, "P": 17}}, {"branches": 4, "range_cm-1": [668, 681], "kinetic_energy_percent": {"O": 65, "P": 34}}, {"branches": 60, "range_cm-1": [849, 1191], "kinetic_energy_percent": {"O": 60, "P": 24, "B": 15}}], "zero_point_energy_meV_per_atom": 89.7, "vibrational_free_energy_meV_per_atom": {"50 K": 89, "100 K": 87, "200 K": 76, "298 K": 59, "600 K": -26, "1000 K": -189}, "vibrational_entropy_J_per_K_mol_atoms": {"50 K": 2.4, "100 K": 6.7, "200 K": 14.0, "298 K": 19.9, "600 K": 33.2, "1000 K": 44.7}, "isochoric_heat_capacity_J_per_K_mol_atoms": {"50 K": 4.3, "100 K": 8.3, "200 K": 13.1, "298 K": 16.3, "600 K": 21.4, "1000 K": 23.5}, "isochoric_specific_heat_at_298_K_J_per_g_K": 0.438, "mean_on_site_force_constant_N_per_m": {"Ba": 91, "B": 522, "P": 1025, "O": 356}, "rms_displacement_along_one_axis_at_298_K_Å": null, "rms_displacement_along_one_axis_at_0_K_Å": null, "rms_displacement_by_axis_at_298_K_Å": null}, "structure": {"cell": {"a": 7.094, "b": 14.318, "c": 22.33}, "sites": [["Ba", "8d", 0.25, 0.0676, 0], ["Ba", "16f", 0.1496, 0.1133, 0.3238], ["B", "8e", 0, 0.25, 0.0833], ["P", "8d", 0.25, 0.3226, 0], ["P", "16f", 0.1624, 0.1231, 0.1597], ["O", "16f", -0.0014, 0.1645, 0.1177], ["O", "16f", 0.0516, 0.0752, 0.2095], ["O", "16f", 0.0982, 0.1175, 0.4719], ["O", "16f", 0.1714, 0.2502, 0.5463], ["O", "16f", 0.2078, 0.2002, 0.8185], ["O", "16f", 0.2284, 0.0516, 0.878]], "relaxed_in": "r²SCAN", "starting_structure": "a measured one from the Crystallography Open Database"}, "ground_state": {"method": "r²SCAN", "program": "dft", "energy_above_hull_meV_per_atom": 3, "magnetic_order": "none"}, "notes_on_the_results": {"notes": ["The mode of 9 cm⁻¹ at the zone-boundary point q = (0, 0, 1) is within the calculation's noise of zero, and so might be imaginary.", "The zone's boundary is listed only where a wave doubles the cell. The softest mode there has 69% of its kinetic energy on Ba and 22% on O.", "A mode at Γ or on the zone's boundary is too soft, beside the calculation's noise, to be sure of its frequency or that it's real, so the displacements are unsettled and may be far off, and the sums at 50 to 200 K are less sure than the rest."]}, "run_times": {"this_property": ["r²SCAN single point, 262 runs: from 26 s (76 atoms, 24 k-points) to 3.0 min (152 atoms, 12 k-points) on 16 vCPUs, summing to 5.4 h.", "r²SCAN DFPT permittivity and Born charges with their ground state (76 atoms, 12 k-points, further k-points of its own for the field's response): 50 s on 16 vCPUs (AMD EPYC).", "phonopy, phonon spectrum and thermal properties from given force constants (76 atoms): 29 s on 4 vCPUs (AMD EPYC).", "phonopy, phonon density of states from given force constants (76 atoms): 11 s on 4 vCPUs (AMD EPYC).", "phonopy, phonon dispersion from given force constants (76 atoms): 5 s on 4 vCPUs (AMD EPYC).", "Together these used 87 vCPU-hours."]}}